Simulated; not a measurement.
{"formula": "CaTiN2", "space_group": "P4/nmm", "property": "relaxed structure and formation energy", "method": {"name": "r²SCAN", "program": "dft", "known_error": "On compounds other than oxides and halides in our tests, it missed measured formation enthalpies by 0.06 eV per atom and volumes by 1.6% on average. Its competing phases and elements may have used any of our builds. Put on one zero, their energies agreed within 0.13 meV per atom in nine of ten, but about one magnetic run in fifty ended in another state."}, "notes": ["A learned potential took the relaxation's first steps, and DFT finished it. No distortion of lower symmetry was looked for, except any that an order of spins or orbitals brings, so the crystal may be unstable against one.", "The hull is built from a list of measured and predicted phases of these elements, in the same method. Most of those were relaxed by a learned potential and then loosely by DFT, which in a few left the potential's cell as it was.", "In our tests the cohesive energies of 22 transition metals missed by 0.4 eV per atom on average, and a compound carries its elements' errors in proportion.", "A label such as N1 counts that element's sites, in the structure's order.", "The formation energy is relative to fcc Ca, ω-Ti (lower in r²SCAN than its usual form) and N₂ molecules.", "The gap in r²SCAN is typically 20 to 30% too narrow, by our tests."], "caution": "Some of these results are doubtful; see the notes after them.", "structure": {"origin_choice": 2, "cell": {"a": 3.779, "c": 7.528}, "sites": [["Ca", "2c", 0.25, 0.25, 0.3501], ["Ti", "2c", 0.25, 0.25, 0.9076], ["N", "2a", 0.75, 0.25, 0], ["N", "2c", 0.25, 0.25, 0.6638]], "relaxed_in": "r²SCAN", "before_relaxation": {"source": "a calculated one from the Alexandria database", "space_group": "P4/nmm", "origin_choice": 2, "cell": {"a": 3.803, "c": 7.571}, "sites": [["Ca", "2c", 0.25, 0.25, 0.3502], ["Ti", "2c", 0.25, 0.25, 0.9079], ["N", "2a", 0.75, 0.25, 0], ["N", "2c", 0.25, 0.25, 0.6634]]}}, "values": {"formation_energy_eV_per_atom": -1.639, "energy_above_hull_meV_per_atom": 0, "cohesive_energy_eV_per_atom": 5.73, "band_gap_eV": 1.18, "gap_is_direct": true, "least_direct_gap_eV": 1.18, "density_g_per_cm3": 3.58, "volume_Å3_per_atom": 13.44, "magnetic_order": "none", "dimensions_of_bonding": 3, "is_polar": false, "nearest_neighbours_Å": {"Ti–N": 1.84, "Ca–N": 2.36}, "neighbours": {"Ca": "5 N (1 at 2.36 and 4 at 2.67 Å) [CaN₅ square pyramid; 4 more N at 3.24 Å]", "Ti": "5 N (1 at 1.84 and 4 at 2.01 Å) and 4 Ti at 3.01 Å [TiN₅ square pyramid]", "N1": "4 Ti at 2.01 Å", "N2": "1 Ti at 1.84 Å and 5 Ca (1 at 2.36 and 4 at 2.67 Å)"}, "shortest_distances_of_other_pairs_Å": {"Ca–Ti": 3.3, "Ca–Ca": 3.5}, "lowest_mixture_of_other_formulas": [{"formula": "Ca5Ti2N6", "space_group": "P-1", "share_of_atoms": 0.542, "formation_energy_eV_per_atom": -1.433, "structure_is_by_analogy": true}, {"formula": "CaTi4N6", "space_group": "Cmcm", "share_of_atoms": 0.458, "formation_energy_eV_per_atom": -1.683, "structure_is_from": "Alexandria"}], "energy_above_that_mixture_meV_per_atom": -92}, "measured": ["Measured at an unlisted temperature, in space group Pmmn: a = 3.613 Å, b = 3.937 Å and c = 7.542 Å (Li et al., Chemistry of Materials, 2017; COD 4002732). The relaxed volume is 0.2% larger. The relaxed crystal is more symmetric than the measured one: its cell's shape differs by strains of up to 4.4%, and its atoms are displaced by up to 0.19 Å.", "Measured on CaTiN2 (Pmmn): volume 13.41 Å³/atom (293 K, diffraction)."], "notes_on_the_results": {"notes": ["In a separate calculation of its elastic constants at 0 K, a strain lowered the structure's energy, so it came out mechanically unstable. These values are for it undistorted.", "Through its 5 N, Ca shares edges with 8 Ca, and corners with 4 Ca (Ca–N–Ca 176°) and 5 Ti. Through its 5 N, Ti shares edges with 4 Ti, and corners with 5 Ca and 4 Ti (Ti–N–Ti 140°).", "Another structure of this formula, a measured one (COD 4002732) in space group Pmmn, lies 1 meV per atom below the crystal, which counts as a tie, and has nearly the same volume.", "The relaxed crystal is itself among the listed phases, one built by analogy with a form of SrTiN₂.", "No lower state came from starting with parallel or opposed spins.", "The band gap is direct, at Γ."]}, "run_times": {"relaxation_and_ground_state": ["The learned potential PET-MAD, first guess at the structure, which DFT may not use (8 atoms): 12 s on 4 vCPUs (AMD EPYC).", "r²SCAN single point, 4 runs (8 atoms): from 6 s (64 k-points, light settings) to 8 s (64 k-points, spin-polarised, light settings) on 4 vCPUs (AMD EPYC), summing to 29 s.", "r²SCAN relaxation (8 atoms, 72 k-points, 7 steps): 8 s on 4 vCPUs (AMD EPYC).", "r²SCAN single point with band energies, 2 runs (8 atoms, 100 k-points): 6 s (bands at 13 k-points) and 10 s (bands at 78 k-points) on 4 vCPUs (AMD EPYC).", "Together these used 4.3 vCPU-minutes."]}}